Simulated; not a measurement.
{"formula": "SrCo2Ga", "space_group": "R-3m", "property": "altermagnetism and spin splitting", "method": {"name": "r²SCAN", "program": "dft", "known_error": "Its classing of a given order agreed with a second analysis for all 137 antiferromagnets in our tests, so it is as sure as the calculated order and structure."}, "notes": ["The remaining notes are on the crystal's structure and ground state.", "r²SCAN puts the magnetic metals Cr, Fe and Co too low in energy beside many of their compounds, so one that has been made can seem unstable, most of all where that element is among its competing phases.", "r²SCAN can give a metal moments that are too large, or that the real one lacks, and can choose the wrong order."], "values": {"is_altermagnet": false, "largest_spin_moment_within_a_sphere_μB": 1.67}, "structure": {"cell": {"a": 4.164, "c": 16.25}, "sites": [["Sr", "3a", 0, 0, 0], ["Co", "6c", 0, 0, 0.1785], ["Ga", "3b", 0, 0, 0.5]], "relaxed_in": "r²SCAN", "starting_structure": "a calculated one from the Alexandria database"}, "ground_state": {"method": "r²SCAN", "program": "dft", "energy_above_hull_meV_per_atom": 112, "magnetic_order": "antiferromagnetic"}, "notes_on_the_results": {"notes": ["In the calculated order, spins are parallel out to 4.82 Å, and opposed in all of the Co–Co pairs at 5.58 Å and in all at 5.80 Å. The real crystal's pattern can be another.", "It isn't an altermagnet, since a translation takes one spin's atoms to the other's, which makes the two spins' bands the same at every k-point. None of the orders that were searched is one."]}}